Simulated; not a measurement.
{"formula": "Cd2SnSiP4", "space_group": "I-4", "property": "surface energy and band edges", "of": {"face": "(1 1 0)", "terminations": ["CdSiP2, with P at 1.86 Å beneath it as cut", "P, with CdSn at 0.20 Å beneath it as cut"]}, "method": {"name": "r²SCAN on a slab, with HSE06 for the band edges that are marked so", "program": "dft", "known_error": "In our tests on ten faces, ionisation energies were on average 0.4 eV off in HSE06 and 0.8 in r²SCAN, and up to 1.1 and 1.7 too low (MgO), and seven faces' affinities 0.3 and 0.4 eV off on average, and up to 0.9 and 1.2; the surface energy is untested."}, "notes": ["The band edges are the crystal's own, and leave out the face's states in the gap, which either side may hold.", "The cut breaks 4.4 Cd–P (2.56 to 2.59 Å), 2.2 Si–P (2.26 Å) and 2.2 Sn–P (2.52 Å) bonds per nm², for the two new faces together.", "The slab's two sides differ, so its energy and stress are their means, and any pair of numbers is in the order of the terminations.", "The slab is bare and stoichiometric. A learned potential (PET-OMat) chose its cut and starting positions, from which r²SCAN relaxed it, with its middle held. A reconstruction may have been missed.", "The values leave out spin–orbit coupling.", "The remaining notes are on the crystal's structure and ground state.", "The gap in r²SCAN is typically 20 to 30% too narrow, by our tests."], "values": {"mean_surface_energy_J_per_m2": 0.74, "ionisation_energy_eV": [5.64, 5.46], "electron_affinity_eV": [4.07, 3.88], "ionisation_energy_hse06_eV": [5.87, 5.67], "electron_affinity_hse06_eV": [3.91, 3.71], "empty_surface_states_below_conduction_bottom_eV": 0.48, "mean_tensile_surface_stress_averaged_over_directions_N_per_m": 0.7, "outer_atoms_move_out_from_slab_middle_A": [{"P": {"least": 0.12, "greatest": 0.35}, "Cd": -0.37, "Si": -0.48}, {"P": 0.28}]}, "structure": {"cell": {"a": 5.81, "c": 11.054}, "sites": [["Cd", "2a", 0, 0, 0], ["Cd", "2c", 0, 0.5, 0.25], ["Sn", "2b", 0, 0, 0.5], ["Si", "2d", 0, 0.5, 0.75], ["P", "8g", 0.2231, 0.2709, 0.6338]], "relaxed_in": "r²SCAN", "starting_structure": "a calculated one, made by putting other elements into a structure from the Materials Project or the Crystallography Open Database and relaxing it with the learned potential PET-OMat", "slab": {"atoms": 40, "thickness_A": 20.5, "surface_cell": {"a": 6.89, "b": 6.89, "gamma": 106.8}}}, "ground_state": {"method": "r²SCAN", "program": "dft", "energy_above_hull_meV_per_atom": 4, "magnetic_order": "none"}, "run_times": {"this_property": ["The learned potential PET-OMat, first guess at the structure, which DFT may not use (8 atoms): 8 s on 4 vCPUs (AMD EPYC).", "The learned potential PET-OMat, screening and relaxations of candidate slabs, 3 runs (at most 128 atoms): from 54 s (1 face) to 4.7 min (14 faces) on 16 vCPUs, summing to 6.7 min.", "r²SCAN single point, 26 runs: from 16 s (16 atoms, 105 k-points) to 3.7 min (64 atoms, 48 k-points, cell with vacuum) on 16 vCPUs (AMD EPYC), summing to 23 min.", "r²SCAN single point, 9 runs: from 7 s (8 atoms, 54 k-points) to 56 s (48 atoms, 4 k-points, cell with vacuum) on 4 vCPUs (AMD EPYC), summing to 3.3 min.", "r²SCAN relaxation in a fixed cell, 8 runs (cell with vacuum): from 17 s (24 atoms, 9 k-points, 4 steps) to 2.5 min (64 atoms, 12 k-points, 7 steps) on 16 vCPUs (AMD EPYC), summing to 8.0 min.", "r²SCAN single point with band energies, 4 runs (cell with vacuum): from 49 s (40 atoms, 9 k-points, bands at 20 k-points) to 2.7 min (64 atoms, 15 k-points, bands at 22 k-points) on 16 vCPUs (AMD EPYC), summing to 8.0 min.", "r²SCAN single point with band energies (8 atoms, 4×4×4 k-mesh, bands at 1 k-point): 7 s on 4 vCPUs (AMD EPYC).", "HSE06 single point with band energies (8 atoms, 4×4×4 k-mesh, bands at 2 k-points): 25 s on 16 vCPUs (AMD EPYC).", "HSE06 single point, 4 runs (cell with vacuum): from 2.9 min (24 atoms, 4 k-points) to 32 min (48 atoms, 6 k-points) on 16 vCPUs (AMD EPYC), summing to 86 min.", "Together these used 35 vCPU-hours.", "These runs were for 6 cuts of its faces together."]}}